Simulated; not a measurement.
{"formula": "KNa2AuO2", "space_group": "Pnnm", "property": "elastic stiffness", "method": {"name": "r²SCAN, from the stresses under strains of about 1% with the atoms relaxed, at 0 K", "program": "dft", "known_error": "In our tests of r²SCAN on semiconductors and insulators without moments, the bulk modulus was typically 6% from the measured one (167 crystals), and the shear modulus 4%, mostly too high (57)."}, "notes": ["The constants are the independent ones, in Voigt's notation, with x along a and y in the plane of a and b.", "The first three moduli are a polycrystal's, as Hill's means of Reuss's and Voigt's bounds, and they give the sound speeds and the Debye temperature. The hydrostatic bulk modulus is a single crystal's, in the limit of zero pressure. The minimum conductivity is Cahill's estimate of what vibrations alone would carry in the same solid fully disordered, at high temperature, and isn't the crystal's.", "An elastically stable crystal can still have unstable vibrations.", "The values leave out spin–orbit coupling.", "The remaining notes are on the crystal's structure and ground state.", "In our tests on compounds of Rh, Ir, Pd, Pt or Au with oxygen or a halogen, the gap in r²SCAN was typically 30 to 50% narrower than HSE06's, which may itself be too wide.", "With spin–orbit coupling a gap in r²SCAN is usually too narrow, so it needn't be nearer the real one than the gap without."], "values": {"bulk_modulus_GPa": 36.7, "shear_modulus_GPa": 21.1, "young_modulus_GPa": 53.1, "poisson_ratio": 0.26, "elastically_stable": true, "elastic_constants_GPa": {"C11": 60.8, "C12": 28.0, "C13": 29.6, "C22": 38.7, "C23": 28.9, "C33": 71.6, "C44": 25.1, "C55": 25.4, "C66": 39.9}, "density_g_per_cm3": 4.86, "hydrostatic_bulk_modulus_GPa": 35.1, "bulk_modulus_bounds_GPa": [35.1, 38.2], "shear_modulus_bounds_GPa": [18.5, 23.7], "universal_anisotropy_index": 1.5, "bulk_over_shear_modulus": 1.74, "young_moduli_along_x_y_z_GPa": [39.0, 21.7, 48.2], "linear_compressibilities_along_x_y_z_per_TPa": [5.96, 18.5, 4.03], "longitudinal_sound_speed_km_per_s": 3.65, "transverse_sound_speed_km_per_s": 2.08, "mean_sound_speed_km_per_s": 2.31, "debye_temperature_K": 264, "minimum_lattice_thermal_conductivity_W_per_m_K": 0.64}, "structure": {"cell": {"a": 5.476, "b": 10.006, "c": 3.914}, "sites": [["K", "2a", 0, 0, 0], ["Na", "4g", 0.4104, 0.2304, 0], ["Au", "2c", 0, 0.5, 0], ["O", "4g", 0.249, 0.6477, 0]], "relaxed_in": "r²SCAN", "starting_structure": "a measured one from the Crystallography Open Database"}, "ground_state": {"method": "r²SCAN", "program": "dft", "energy_above_hull_meV_per_atom": 0, "magnetic_order": "none"}, "run_times": {"this_property": ["r²SCAN relaxation in a fixed cell for the elastic constants, 4 runs (12 atoms, 108 k-points, 4 steps): 7 to 17 s each on 16 vCPUs (AMD EPYC), summing to 46 s.", "r²SCAN relaxation in a fixed cell for the elastic constants, 3 runs (12 atoms, 108 k-points): from 8 s (1 step) to 36 s (4 steps) on 4 vCPUs, summing to 60 s.", "Together these used 16 vCPU-minutes."]}}